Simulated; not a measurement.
{"formula": "Nb4Mo11B20", "space_group": "Immm", "property": "optical response and colour of a metal", "method": {"name": "r²SCAN", "program": "dft", "known_error": "In our tests on 21 metals, its reflectance near 633 nm missed the measured one by 4 percentage points in the median, but by 19 to 28 in copper, TiN and AuAl₂, and in an earlier test by 38 in VN."}, "notes": ["The spectrum is that of independent particles, without local fields or spin–orbit coupling. The free electrons' damping isn't calculated, but taken as 0.1 eV. The transitions between bands are smeared by 0.1 eV, and their lifetimes, which would smooth peaks and dips, are left out.", "A reflectance is a flat surface's at normal incidence, and the colour is that of its mirror reflection in daylight. They and ε are means over polarisations. The film is free-standing and has that mean ε, and the sunlight is AM1.5G. The sphere is far smaller than the wavelength, and a value for a range is a mean over photon energy.", "The lowest plasmon is taken as the first energy at which ε₁ rises through zero with an ε₂ under 2, or under 5 if that zero is sharp."], "structure": {"cell": {"a": 3.089, "b": 3.188, "c": 69.53}, "sites": [["Nb", "4i", 0, 0, 0.1999], ["Nb", "4i", 0, 0, 0.4003], ["Mo", "2a", 0, 0, 0], ["Mo", "4j", 0.5, 0, 0.0365], ["Mo", "4j", 0.5, 0, 0.1627], ["Mo", "4j", 0.5, 0, 0.2371], ["Mo", "4j", 0.5, 0, 0.3631], ["Mo", "4j", 0.5, 0, 0.4375], ["B", "4i", 0, 0, 0.0864], ["B", "4i", 0, 0, 0.1129], ["B", "4i", 0, 0, 0.2869], ["B", "4i", 0, 0, 0.3134], ["B", "4i", 0, 0, 0.4871], ["B", "4j", 0.5, 0, 0.0726], ["B", "4j", 0.5, 0, 0.1266], ["B", "4j", 0.5, 0, 0.2731], ["B", "4j", 0.5, 0, 0.3271], ["B", "4j", 0.5, 0, 0.4732]], "relaxed_in": "r²SCAN", "starting_structure": "a calculated one from the Materials Project"}, "values": {"unscreened_plasma_energy_of_free_electrons_eV": 5.37, "least_unscreened_plasma_energy_over_polarisations_eV": 4.23, "polarisation_of_plasmon_and_onset": "along a", "lowest_plasmon_eV": null, "interband_onset_eV": null, "reflectance_percent": {"450 nm": 53, "550 nm": 63, "633 nm": 70, "650 nm": 71}, "permittivity_at_633_nm": {"ε1": -15, "ε2": 22}, "interband_ε2": {"0.5 eV": 86, "0.75 eV": 77, "1 eV": 58, "1.25 eV": 45, "1.5 eV": 37, "2 eV": 20, "3 eV": 11, "5 eV": 13}, "plasmonic_quality_−ε1/ε2_at_633_nm": 0.67, "colour_CIELAB": {"L*": 84, "a*": 1, "b*": 10, "C*": 10}, "sunlight_absorbed_by_an_opaque_piece_percent": 31, "daylight_through_a_10_nm_film_percent": 23, "width_of_hyperbolic_range_eV": 0.0, "absorption_of_a_small_sphere_in_water_um2_per_um3": {"400 to 700 nm": 17, "700 to 1350 nm": 3.0}, "mean_interband_ε2_from_800_to_2500_nm": 59}, "ground_state": {"method": "r²SCAN", "program": "dft", "energy_above_hull_meV_per_atom": 22, "magnetic_order": "none"}, "notes_on_the_results": {"notes": ["The free electrons' plasma energy is 5.37 eV (6.0 along a, 5.7 along b and 4.2 along c). The plasmon is given for light polarised along a, where the crystal conducts best. That polarisation's ε₁ first rises through zero at 3.23 eV, but with an ε₂ of 11 that is too damped to count as a plasmon. That polarisation has no plasmon up to 24 eV.", "Up to 8 eV, the mean ε₂ of the transitions between bands has a local peak of 14 at 4.9 eV. For light polarised along a, the ε₂ of the transitions between bands is already over 1 at 0.3 eV, the lowest energy that is looked at, so no onset is given.", "At 633 nm, depending on the polarisation, it reflects 70% along a, 73% along b and 68% along c, a contrast of 5 points.", "The absorption of a small sphere of it in water has no strong, clear peak between 0.5 and 5 eV, but rises to 35 μm² per μm³ by 5 eV. The sphere's plasmon needs ε₁ near −3.5 and a small ε₂.", "From 4.86 eV to 6.32 eV, ε₁ is negative for one polarisation and positive for another, and that is the widest of several such stretches. But to count as hyperbolic it has to be larger in size than ε₂ in both, and no such range is 0.05 eV wide. Within that stretch it comes nearest at 4.99 eV, where ε is 2.2 + 12i along a, −2.8 + 15i along b and 2.3 + 13i along c."]}, "run_times": {"this_property": ["r²SCAN single point with independent-particle optics (35 atoms, 225 k-points, 331 bands, k·p interpolation between the k-points): 7.6 min on 16 vCPUs (Intel Xeon)."]}}